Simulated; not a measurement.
{"formula": "LuPO4", "space_group": "I4_1/amd", "property": "relaxed structure and formation energy", "method": {"name": "r²SCAN", "program": "dft", "known_error": "On oxides and halides in our tests, it missed measured formation enthalpies by 0.07 eV per atom and volumes by 1% on average. Its competing phases and elements may have used any of our builds. Put on one zero, their energies agreed within 0.13 meV per atom in nine of ten, but about one magnetic run in fifty ended in another state."}, "notes": ["A learned potential took the relaxation's first steps, and DFT finished it. No distortion of lower symmetry was looked for, except any that an order of spins or orbitals brings, so the crystal may be unstable against one.", "The hull is built from a list of measured and predicted phases of these elements, in the same method. Most of those were relaxed by a learned potential and then loosely by DFT, which in a few left the potential's cell as it was.", "The formation energy is relative to hcp Lu (ferromagnetic in r²SCAN, unlike the real metal; the moments lower that metal by about 25 meV per Lu atom), black P (measured enthalpies usually start from red P or else from white P, which lies higher) and O₂ molecules.", "The gap in r²SCAN is typically 20 to 30% too narrow, by our tests."], "values": {"formation_energy_eV_per_atom": -3.261, "energy_above_hull_meV_per_atom": 0, "cohesive_energy_eV_per_atom": 6.44, "band_gap_eV": 6.87, "gap_is_direct": true, "least_direct_gap_eV": 6.87, "density_g_per_cm3": 6.52, "volume_Å3_per_atom": 11.46, "magnetic_order": "none", "dimensions_of_bonding": 3, "is_polar": false, "nearest_neighbours_Å": {"P–O": 1.54, "Lu–O": 2.26}, "neighbours": {"Lu": "8 O (4 at 2.26 and 4 at 2.34 Å) [distorted LuO₈ triangular dodecahedron]", "P": "4 O at 1.54 Å", "O": "1 P at 1.54 Å and 2 Lu at 2.26 and 2.34 Å"}, "shortest_distances_of_other_pairs_Å": {"Lu–Lu": 3.71}, "lowest_mixture_of_other_formulas": [{"formula": "Lu2P4O13", "space_group": "C222_1", "share_of_atoms": 0.792, "formation_energy_eV_per_atom": -2.88, "structure_is_by_analogy": true}, {"formula": "Lu2O3", "space_group": "Ia-3", "share_of_atoms": 0.208, "formation_energy_eV_per_atom": -3.86, "structure_is_from": "the Materials Project"}], "energy_above_that_mixture_meV_per_atom": -177}, "measured": ["Measured at 298 K: a = 6.790 Å and c = 5.956 Å (Patwe et al., American Mineralogist, 2009; COD 9013507). The relaxed volume is 0.2% larger. In the measured cell, the relaxed fractional coordinates put every atom within 0.03 Å of its measured place.", "The measured enthalpy of formation is −3.378 eV per atom, at 298 K, by oxide-melt solution calorimetry, taken here to be of the form with space group I4_1/amd (quoted by Gysi et al., Chemical Geology, 2021). Measured enthalpies take phosphorus as white or red, and white lies well above the black form that is calculated.", "The measured bulk modulus is 169.3 GPa, a Hill average, from the elastic constants (assessed by Gomis et al., arXiv:1705.10721, 2017).", "The measured isotropic shear modulus is 73.3 GPa, a Hill average, from the elastic constants (assessed by Gomis et al., arXiv:1705.10721, 2017).", "The measured isotropic Young's modulus is 192.1 GPa, a Hill average, from the elastic constants (assessed by Gomis et al., arXiv:1705.10721, 2017).", "The measured isotropic Poisson's ratio is 0.31, as a Hill average, from the elastic constants (assessed by Gomis et al., arXiv:1705.10721, 2017).", "The measured longitudinal speed of sound is 6.4 km/s, as a Hill average, from the elastic constants (assessed by Gomis et al., arXiv:1705.10721, 2017).", "The measured transverse speed of sound is 3.35 km/s, as a Hill average, from the elastic constants (assessed by Gomis et al., arXiv:1705.10721, 2017).", "The measured Debye temperature is 495 K, as a Hill average, from the elastic constants (assessed by Gomis et al., arXiv:1705.10721, 2017).", "The measured heat capacity is 16.62 J/(K·mol of atoms), at 298 K, by adiabatic calorimetry (assessed by Gysi et al., Chemical Geology, 2021).", "The measured standard entropy is 16.62 J/(K·mol of atoms), at 298 K, by adiabatic calorimetry (quoted by Gysi et al., Chemical Geology, 2021).", "The measured linear thermal expansion is 7.2 × 10⁻⁶/K, along c, from 298 to 1,273 K, by x-ray diffraction, on a powder (Patwe et al., American Mineralogist, 2009). Expansion usually quickens as a crystal warms, so a value that takes in higher temperatures tends to lie above the one at 300 K.", "The measured linear thermal expansion is 6 × 10⁻⁶/K, in the basal plane, from 298 to 1,273 K, by x-ray diffraction, on a powder (Patwe et al., American Mineralogist, 2009). Expansion usually quickens as a crystal warms, so a value that takes in higher temperatures tends to lie above the one at 300 K.", "The measured highest Raman-active phonon that isn't an LO mode is 1069 cm⁻¹, at room temperature, by polarised Raman scattering, on a single crystal (Sanson et al., Journal of Raman Spectroscopy, 2013).", "The measured first step of the 4f–5d absorption, at the band's low-energy edge, of dilute Eu²⁺ in this crystal is 2.94 eV (assessed by Dorenbos, Journal of Materials Chemistry C, 2023).", "The measured Stokes shift of dilute Eu²⁺ in this crystal is 0.05 eV (assessed by Dorenbos, Journal of Materials Chemistry C, 2023).", "The measured 5d–4f emission of dilute Eu²⁺ in this crystal is 2.89 eV, as the absorption less the Stokes shift (assessed by Dorenbos, Journal of Materials Chemistry C, 2023).", "The measured elastic constants are C₁₁ = 320 GPa, C₁₂ = 36 GPa, C₁₃ = 115 GPa, C₃₃ = 382 GPa, C₄₄ = 84.6 GPa and C₆₆ = 21.7 GPa (quoted by Gomis et al., arXiv:1705.10721, 2017).", "A measured enthalpy of formation is usually for about 298 K, and from the elements in their standard states. It includes zero-point motion and the heat that the compound and its elements take up from 0 K, which a calculated formation energy leaves out.", "Measured: band gap 8.27 eV (approximate).", "Measured: band gap 8.27 eV (approximate value).", "Measured: density 6.53 g/cm³.", "Measured: density 6.5 g/cm³ (single crystal, Ce-activated).", "Measured: formation enthalpy -1956 kJ/mol (powder, 298.15 K, oxide-melt solution calorimetry).", "Measured: formation enthalpy -1956 kJ/mol, or -3.378 eV/atom (powder, 298.15 K, oxide-melt solution calorimetry).", "Measured: optical gap 8.6 eV (host exciton creation energy).", "Measured: volume 11.45 Å³/atom (diffraction).", "Measured: volume 11.44 Å³/atom (298 K, diffraction).", "Measured: volume 11.40 Å³/atom (diffraction)."], "structure": {"origin_choice": 2, "cell": {"a": 6.796, "c": 5.955}, "sites": [["Lu", "4a", 0, 0.75, 0.125], ["P", "4b", 0, 0.25, 0.375], ["O", "16h", 0, 0.0733, 0.213]], "relaxed_in": "r²SCAN", "before_relaxation": {"source": "a measured one from the Crystallography Open Database", "space_group": "I4_1/amd", "origin_choice": 2, "cell": {"a": 6.79, "c": 5.956}, "sites": [["Lu", "4a", 0, 0.75, 0.125], ["P", "4b", 0, 0.25, 0.375], ["O", "16h", 0, 0.0723, 0.2163]]}}, "notes_on_the_results": {"notes": ["Through its 8 O, Lu shares edges with 4 Lu and 2 P, and corners with 4 P. Through its 4 O, P shares edges with 2 Lu, and corners with 4 Lu.", "Learned potentials relaxed some other structures of this formula and put them higher, and DFT didn't calculate them. The nearest are in space groups P2_1/c, P6_422 and I4_1/a, and are estimated to lie about 75, 80 and 85 meV per atom higher.", "The relaxed crystal is itself among the listed phases, one from the Materials Project, and the Materials Project or the COD lists a sample in its space group.", "No moments survive from a start with parallel spins.", "The band gap is direct, at Γ."]}, "run_times": {"relaxation_and_ground_state": ["r²SCAN single point, 2 runs (12 atoms): 9 s (4×4×4 k-mesh, spin-polarised) and 9 s (256 k-points) on 4 vCPUs (AMD EPYC).", "r²SCAN relaxation (12 atoms, 4×4×4 k-mesh, 5 steps): 8 s on 4 vCPUs (AMD EPYC).", "r²SCAN single point with band energies, 2 runs (12 atoms, 4×4×4 k-mesh): 6 s (bands at 3 k-points) and 9 s (bands at 50 k-points) on 4 vCPUs (AMD EPYC).", "Together these used 2.7 vCPU-minutes."]}}